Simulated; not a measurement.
{"formula": "Au13Al2", "space_group": "P-1", "property": "Bader charges", "method": {"name": "r²SCAN, with Bader's analysis of the density", "program": "our DFT code", "known_error": "In our tests on over 100 crystals, our DFT code's and VASP's mean charges of an element differed by 0.01 e in the median, and by about 0.3 e at most, in perchlorates, where our DFT code's match a calculation with all the electrons."}, "notes": ["Sites are numbered by element in the order of the structure's list, and are given only where an element's atoms differ by 0.05 e or more.", "A Bader charge is not an oxidation state: in a salt it's usually smaller, and in an alloy it also counts how the atoms share the space.", "Our own script averages the atoms' charges, and gives any maximum of the density on a bond between two like atoms of a non-metal or metalloid to those atoms.", "Electrons between the atoms, as in an electride, count as an atom's unless the density has a maximum there.", "The values leave out spin–orbit coupling."], "values": {"mean_charges_e": {"Au": -0.31, "Al": 2.02}, "charges_of_unlike_sites_e": {"Au1": -0.03, "Au2": -0.45, "Au3": -0.41, "Au4": -0.03, "Au5": -0.46, "Au6": -0.38, "Au7": -0.27}, "mean_basin_volumes_Å3": {"Au": 19.0, "Al": 6.0}}, "structure": {"cell": {"a": 5.602, "b": 6.761, "c": 7.488, "alpha": 71.63, "beta": 79.37, "gamma": 75.96}, "sites": [["Au", "1a", 0, 0, 0], ["Au", "2i", 0.0698, 0.4149, 0.7046], ["Au", "2i", 0.1799, 0.1739, 0.2396], ["Au", "2i", 0.2494, 0.5785, 0.9608], ["Au", "2i", 0.2844, 0.0058, 0.6439], ["Au", "2i", 0.4356, 0.3994, 0.3797], ["Au", "2i", 0.4773, 0.8105, 0.1341], ["Al", "2i", 0.1622, 0.7795, 0.4497]], "relaxed_in": "r²SCAN", "starting_structure": "a calculated one from the Alexandria database"}, "ground_state": {"method": "r²SCAN", "program": "our DFT code", "energy_above_hull_meV_per_atom": 24, "magnetic_order": "none"}, "run_times": {"this_property": ["Our DFT code, r²SCAN single point with Bader charges (15 atoms, 378 k-points): 48 s on 16 vCPUs (AMD EPYC)."]}}